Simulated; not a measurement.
{"formula": "Fe2AlGe", "space_group": "P4/mmm", "property": "orbital make-up of the electronic states", "method": {"name": "r²SCAN, with Löwdin's projections of the states", "program": "our DFT code", "known_error": "In our tests on 61 crystals, our DFT code and VASP agreed within 0.05 eV on a centre and 1 point on a share nine times in ten, but another choice of orbitals often changes a share by 10 to 60% of itself, and typically moves a centre by 0.1 eV, or by 0.3 for an early metal's d and 0.7 for a metal's p."}, "notes": ["Our DFT code projects the states on free atoms' orbitals, made orthogonal by Löwdin's method, and our own script averages over energy, so counts and shares are approximate.", "A shell's centre is the mean energy of the middle 80% of its filled states, over all its element's atoms, and its marks are the means around their 10% and 90% points. Its count includes its share of the bonds, so a formally empty shell has one too.", "Energies are from the Fermi level, and states are counted down to −12 eV, or −17 for Al 3p, Ge 4s and Ge 4p. A shell may have gaps between its marks, so its centre is a mean and needn't be a level. Weight in a distant band can pull a mark far out, and the centre too.", "Densities of states are of both spins, and are converged to about 5%, except beside narrow peaks and in dips. Those at the Fermi level are averaged over about 0.1 eV, so beside a steep edge they take in its tail.", "The rest of the states lies in shells that aren't named, such as most elements' outer s, or in no orbital, as between the atoms. Most metals' empty p shells aren't projected on, so their neighbours' counts and shares take in part of that weight.", "The remaining notes are on the crystal's structure and ground state.", "r²SCAN puts the magnetic metals Cr, Fe and Co too low in energy beside many of their compounds, so one that has been made can seem unstable, most of all where that element is among its competing phases.", "r²SCAN can give a metal moments that are too large, or that the real one lacks, and can choose the wrong order."], "caution": "The crystal's structure or ground state is in some doubt; see the notes after the results.", "structure": {"cell": {"a": 4.04, "c": 3.002}, "sites": [["Fe", "2e", 0, 0.5, 0.5], ["Al", "1a", 0, 0, 0], ["Ge", "1c", 0.5, 0.5, 0]], "relaxed_in": "r²SCAN", "starting_structure": "a calculated one from the Alexandria database"}, "values": {"filled_shells": {"Fe 3d": {"electrons_per_atom": 7.0, "centre_eV": -2.11, "lower_mark_eV": -4.5, "upper_mark_eV": -0.5}, "Al 3p": {"electrons_per_atom": 2.3, "centre_eV": -4.6, "lower_mark_eV": -10.1, "upper_mark_eV": -1.4}, "Ge 4s": {"electrons_per_atom": 1.3, "centre_eV": -9.89, "lower_mark_eV": -12.1, "upper_mark_eV": -4.6}, "Ge 4p": {"electrons_per_atom": 3.0, "centre_eV": -4.73, "lower_mark_eV": -8.2, "upper_mark_eV": -1.4}}, "states_at_the_fermi_level_per_eV_per_atom": 0.73, "mean_states_per_eV_per_atom_in_ranges_from_the_fermi_level": {"−1.5 to 0 eV": 0.95, "−0.3 to 0 eV": 0.79, "0 to 0.3 eV": 0.61, "0 to 1.5 eV": 0.49}, "shares_at_the_fermi_level_percent": {"Fe 3d": 81, "Ge 4p": 8, "Al 3p": 3, "Ge 4s": 1, "the rest": 8}, "states_at_the_fermi_level_per_eV_per_atom_of_its_element": {"Fe 3d": 1.18, "Al 3p": 0.098, "Ge 4s": 0.018, "Ge 4p": 0.23}}, "ground_state": {"method": "r²SCAN", "program": "our DFT code", "energy_above_hull_meV_per_atom": 175, "magnetic_order": "antiferromagnetic", "kind_of_order_is_decided_in_this_method": false}, "notes_on_the_results": {"notes": ["Within 1.5 eV of the Fermi level the density of states, per eV and atom and averaged over about 0.1 eV, is highest (1.54) at the lower end of that range. Within 1.5 eV of the Fermi level it is lowest (0.25) at +0.60 eV.", "The remaining notes are on the crystal's structure and ground state.", "The magnetic order is undecided, since a last start reached a state below the one that is given, and no other orders were tried there.", "Relaxed from the opposed order's symmetrised structure and larger moments, the crystal reaches a state with parallel spins that lies 33 meV per Fe below the state that is given."]}, "run_times": {"this_property": ["Our DFT code, r²SCAN single point with density of states (4 atoms, 972 k-points, 5,632-point k-mesh for the density of states, spin-polarised): 18 s on 16 vCPUs (AMD EPYC)."]}}